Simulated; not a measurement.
{"material": "amorphous Ge₂₈Se₃₈S₃₄", "family": "selector and phase-change alloys", "design": {"base": "Ge", "second": "Se", "second_percent": 38, "third": "S", "third_percent": 34, "fourth": null, "fourth_percent": 0}, "nominal_atomic_percent": {"Ge": 28.0, "S": 34.0, "Se": 38.0}, "method": "One cell of this glass, which learned potentials quenched from the melt and DFT then relaxed. One cell's values scatter about the glass's. The melts were cooled under a load, which was chosen to bring six trial glasses near their measured densities. So fast a quench leaves more disorder than a real glass has, and the composition may really crystallise or unmix. VASP then calculated the cells in r²SCAN+rVV10 at one k-point, without spin. A cell counts as relaxed if no force is over 0.15 eV/Å. A learned potential proposes how the ions follow a strain or a field, and directions in which it slides are pinned. That can leave one cell's modulus a fifth too high. The moduli are Voigt's averages, an upper bound. Neighbours are counted within 0.4 Å of the sum of their covalent radii but not across four-membered rings, and their means are over the atoms. The mean bond length averages each kind of bond's median. The formation energy is from the elements' crystals and molecules, whose runs had their own cutoff and k-meshes, with no correction. The electrons' responses are plain r²SCAN's. The spectrum is of independent electrons on a finer mesh, with the empty bands raised by HSE06's shift. Tauc's line is fitted where α is 100,000 to 400,000 per cm. The index is at 1550 nm, from that spectrum alone. The index leaves out the defects' absorption, below the Tauc gap or under 0.25 eV in r²SCAN. A nearly gapless cell's index can be a fifth from the others'.", "check_against_measurements": {"summary": "Against measurements on chalcogenide films and glasses, this method's mean error, and its root-mean-square error in a change, were: density 3% low and 4% (32 cases, and 1 with no value); Young's modulus 14% low and 20% (32 cases); index 7% high and 11% (18 cases); dielectric constant κ 4% high and 24% (8 cases, and 2 with no value); Tauc gap 22% low and 29% (27 cases). Over amorphous materials of all sorts, they were 1% high and 2% for 50 bond lengths, and 1% high and 13% for 53 coordination numbers. Between like materials the Tauc gap did no better than predicting no change. There were too few cases to judge dielectric constant κ. No formation energy or thermal conductivity was compared.", "properties": {"density": {"bar": "met", "least_change_taken_as_resolved": "10%"}, "Young's modulus": {"bar": "missed, with an error in a change of 20%, against a bar of 13% and 44% for predicting no change", "least_change_taken_as_resolved": "22%"}, "refractive index": {"bar": "missed, with an error in a change of 11%, against a bar of 3.5% and 22% for predicting no change", "least_change_taken_as_resolved": "13%"}, "mean bond length": {"bar": "missed, with an error in a change of 2.7% among films, against a bar of 2% and 22% for predicting no change", "least_change_taken_as_resolved": "4%"}, "mean coordination number": {"bar": "missed, with an error in a change of 13% (15% among films), against a bar of 10% and 69% for predicting no change", "least_change_taken_as_resolved": "17%"}}, "failed": {"Tauc gap, between like materials": "an error in a change of 29%, against a bar of 9% and 24% for predicting no change"}}, "atoms_in_the_cell": {"Ge": 28, "S": 34, "Se": 38}, "density_g_per_cm3": 3.336, "youngs_modulus_gpa": 14.349, "mean_coordination": 2.54, "mean_bond_length_angstrom": 2.3, "formation_energy_ev_per_atom": -0.169, "bulk_modulus_gpa": 8.882, "shear_modulus_gpa": 5.829, "failures": [], "structure_from_the_learned_potential": {"cubic_cell_side_angstrom": 14.376, "positions_angstrom": {"Ge": [[5.008, 4.688, 7.978], [13.493, 7.561, 9.63], [0.972, 5.154, 1.167], [0.029, 7.53, 13.091], [13.198, 0.759, 5.479], [9.472, 4.113, 1.126], [8.436, 11.914, 1.857], [11.141, 13.189, 3.679], [7.219, 7.304, 8.19], [4.077, 10.598, 3.726], [5.8, 12.064, 13.865], [2.587, 2.511, 13.767], [4.813, 9.677, 6.498], [0.709, 2.187, 7.821], [11.931, 5.776, 0.973], [3.886, 3.429, 1.803], [2.871, 3.291, 10.292], [9.613, 6.555, 5.596], [12.501, 8.13, 6.287], [5.421, 2.765, 4.9], [13.922, 12.59, 11.827], [2.724, 11.658, 1.182], [10.908, 8.355, 12.09], [8.735, 3.843, 4.626], [1.544, 9.948, 10.849], [2.274, 0.867, 5.787], [8.256, 9.376, 13.921], [4.577, 8.704, 9.767]], "S": [[12.29, 2.076, 3.937], [11.677, 13.501, 5.794], [6.226, 9.956, 13.253], [11.939, 9.068, 10.274], [8.599, 9.665, 1.722], [5.56, 7.597, 6.695], [0.296, 9.671, 12.685], [3.236, 12.567, 3.177], [13.494, 10.829, 5.591], [6.383, 12.71, 1.524], [9.484, 6.701, 11.725], [10.407, 4.488, 5.968], [10.025, 6.085, 2.047], [10.833, 1.725, 11.013], [11.796, 12.1, 0.723], [4.147, 4.105, 14.05], [11.197, 7.693, 4.537], [1.657, 7.007, 0.094], [9.83, 10.217, 12.58], [4.389, 2.718, 8.768], [11.781, 11.297, 2.612], [9.217, 2.655, 2.774], [1.541, 2.963, 5.907], [13.578, 5.679, 2.439], [5.858, 3.364, 2.764], [2.971, 9.466, 5.298], [1.523, 12.083, 10.562], [14.297, 8.921, 5.247], [4.212, 10.494, 8.488], [12.939, 1.805, 7.435], [3.474, 9.044, 11.623], [0.853, 3.71, 9.428], [2.449, 4.823, 2.802], [0.54, 13.677, 13.7]], "Se": [[12.146, 0.548, 2.351], [6.961, 13.009, 11.994], [6.108, 10.904, 4.946], [10.236, 13.115, 9.2], [3.555, 5.388, 11.246], [7.866, 1.545, 13.958], [12.833, 1.658, 11.93], [6.56, 0.95, 12.021], [13.964, 0.256, 10.473], [3.531, 6.387, 9.074], [4.477, 4.784, 5.682], [0.943, 8.809, 8.85], [3.567, 12.598, 13.545], [6.834, 8.412, 10.238], [7.285, 4.972, 8.499], [8.805, 12.849, 3.987], [7.913, 13.646, 8.656], [12.813, 6.271, 7.753], [2.902, 1.399, 11.725], [7.514, 2.213, 5.822], [12.047, 10.267, 7.227], [11.425, 3.829, 14.155], [3.716, 9.534, 1.642], [4.457, 0.61, 4.941], [7.581, 1.281, 9.576], [0.413, 12.254, 0.979], [1.975, 0.216, 8.067], [9.746, 12.956, 0.208], [7.587, 3.92, 14.051], [0.419, 3.476, 13.968], [7.7, 5.97, 4.339], [8.167, 7.005, 13.495], [3.016, 1.277, 1.349], [10.281, 13.979, 11.318], [0.701, 14.005, 4.546], [9.262, 8.075, 7.404], [13.933, 5.997, 11.365], [12.26, 7.954, 14.219]]}}, "structure_relaxed_by_dft": {"cubic_cell_side_angstrom": 14.499, "positions_angstrom": {"Ge": [[4.939, 4.805, 8.186], [13.747, 7.876, 9.675], [0.918, 5.168, 1.055], [0.056, 7.691, 13.151], [13.456, 0.688, 5.555], [9.571, 4.102, 1.28], [8.738, 11.981, 1.773], [11.452, 13.273, 3.648], [7.152, 7.489, 8.392], [4.175, 10.859, 3.858], [6.048, 12.054, 14.045], [2.569, 2.495, 13.893], [5.328, 10.088, 6.543], [0.746, 2.105, 8.023], [11.977, 5.832, 0.918], [3.875, 3.486, 1.838], [2.882, 3.289, 10.44], [9.71, 6.694, 5.832], [12.719, 8.243, 6.331], [5.416, 3.037, 5.033], [14.078, 12.903, 12.194], [2.854, 11.819, 1.265], [11.081, 8.497, 12.044], [8.823, 3.991, 4.801], [1.624, 10.246, 11.127], [2.363, 0.973, 5.91], [8.483, 9.395, 14.015], [4.411, 9.061, 9.647]], "S": [[12.481, 2.05, 4.077], [11.999, 13.488, 5.782], [6.371, 9.885, 13.566], [12.133, 9.333, 10.276], [9.01, 9.734, 1.657], [5.608, 7.879, 6.798], [0.196, 9.866, 12.838], [3.646, 12.877, 3.097], [13.824, 10.854, 5.571], [6.627, 12.665, 1.614], [9.605, 6.887, 11.656], [10.497, 4.606, 6.16], [10.143, 6.116, 2.132], [10.374, 0.68, 9.886], [12.054, 12.114, 0.646], [4.138, 4.097, 14.188], [11.288, 7.802, 4.684], [1.655, 7.038, 0.019], [9.969, 10.327, 12.629], [4.427, 2.76, 8.903], [12.086, 11.392, 2.559], [9.319, 2.71, 3.004], [1.522, 3.022, 6.131], [13.668, 5.751, 2.336], [5.788, 3.763, 2.923], [3.226, 10.375, 5.827], [1.546, 12.408, 10.876], [0.15, 8.928, 5.434], [5.746, 11.325, 8.326], [13.141, 1.537, 7.613], [3.562, 9.343, 11.753], [0.807, 3.616, 9.641], [2.353, 4.864, 2.745], [0.621, 13.96, 14.061]], "Se": [[12.409, 0.601, 2.416], [7.234, 13.374, 12.458], [6.448, 10.671, 4.538], [9.468, 12.182, 7.905], [3.529, 5.386, 11.37], [7.106, 1.645, 0.58], [11.578, 0.929, 11.669], [6.173, 0.878, 13.091], [13.886, 0.692, 11.239], [3.384, 6.346, 9.214], [4.418, 4.982, 5.877], [1.072, 9.192, 9.018], [3.773, 12.55, 13.712], [6.624, 8.441, 10.457], [7.235, 5.13, 8.599], [9.133, 12.857, 3.938], [7.019, 13.104, 7.402], [13.029, 6.482, 7.88], [2.89, 1.362, 11.847], [7.493, 2.428, 5.988], [12.416, 10.418, 7.284], [11.459, 3.844, 14.302], [3.405, 9.61, 2.002], [4.5, 0.863, 4.927], [6.825, 0.134, 8.956], [0.566, 12.423, 1.135], [2.13, 0.188, 8.167], [10.048, 13.106, 0.168], [7.658, 3.884, 14.413], [0.377, 3.439, 14.013], [7.825, 6.13, 4.496], [8.67, 7.0, 13.644], [2.989, 1.32, 1.405], [9.646, 13.008, 9.976], [0.896, 14.197, 4.579], [9.303, 8.169, 7.649], [14.161, 6.233, 11.344], [12.347, 7.981, 14.243]]}}, "run_times": ["melt and quench on a learned NEP in LAMMPS, and an anneal on PET-MAD-S 1.6, 6 runs (100 atoms): 1,090 to 1,375 s each on 4 vCPUs (AMD EPYC).", "r²SCAN+rVV10 relaxation in VASP, 6 runs (100 atoms): 460 to 8,746 s each on 16 vCPUs (AMD EPYC, Intel Xeon).", "r²SCAN response to a field in VASP, 4 runs (100 atoms): 1,530 to 2,996 s each on 16 vCPUs (AMD EPYC, Intel Xeon).", "r²SCAN+rVV10 force constants in VASP, 4 runs (100 atoms): 611 to 1,040 s each on 16 vCPUs (AMD EPYC, Intel Xeon).", "r²SCAN+rVV10 elastic constants in VASP, 6 runs (100 atoms): 942 to 2,350 s each on 16 vCPUs (AMD EPYC, Intel Xeon).", "HSE06 levels in VASP, 4 runs (100 atoms): 159 to 281 s each on 16 vCPUs (AMD EPYC, Intel Xeon).", "r²SCAN optical spectrum in VASP, 4 runs (100 atoms): 774 to 1,112 s each on 16 vCPUs (AMD EPYC)."]}